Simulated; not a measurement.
{"formula": "Ag7S2ClF2", "space_group": "Imm2", "property": "band gap", "method": {"name": "HSE06, without phonons or spin–orbit coupling, but for the values that name the coupling", "program": "dft", "known_error": "In our tests on 80 compounds of Cu or Ag, HSE06 missed the measured gap by 0.35 eV on average, and was usually too narrow."}, "notes": ["Coordinates of k are in the reciprocal axes of the conventional cell."], "structure": {"cell": {"a": 4.796, "b": 18.727, "c": 4.818}, "sites": [["Ag", "2a", 0, 0, 0], ["Ag", "4d", 0, 0.1118, 0.491], ["Ag", "4d", 0, 0.2843, 0.9729], ["Ag", "4d", 0, 0.3887, 0.4453], ["S", "4d", 0, 0.1303, 0.9909], ["Cl", "2b", 0, 0.5, 0.9706], ["F", "4d", 0, 0.2499, 0.4808]], "relaxed_in": "r²SCAN", "starting_structure": "a calculated one from the Alexandria database"}, "values": {"band_gap_eV": 1.32, "gap_type": "indirect", "valence_top_at": "zone-boundary point k = (0.5, 0, 0.5)", "conduction_bottom_at": "Γ", "least_direct_gap_eV": 2.03, "least_direct_gap_at": "zone-boundary point k = (0.5, 0, 0.5)", "band_gap_with_spin_orbit_eV": 1.31}, "ground_state": {"method": "r²SCAN", "program": "dft", "energy_above_hull_meV_per_atom": 36, "band_gap_eV": 0.63, "magnetic_order": "none"}, "notes_on_the_results": {"notes": ["The gap with spin–orbit coupling is HSE06's, less the 0.01 eV that the coupling takes from the gap in r²SCAN on this structure."]}, "run_times": {"this_property": ["HSE06 single point with band energies (12 atoms, 64 k-points, bands at 4 k-points): 81 s on 16 vCPUs (Intel Xeon).", "r²SCAN+SOC single point with band energies (12 atoms, 64 k-points, with a search for the band edges over many further k-points): 45 s on 16 vCPUs (Intel Xeon).", "Together these used 34 vCPU-minutes.", "Of these, the runs added for a study of the band edges with spin–orbit coupling (methods run: r²SCAN+SOC) used 12 vCPU-minutes.", "A calculation may also rest on runs that weren't added for it."]}}